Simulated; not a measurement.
{"formula": "Sr7Sn(BO3)6", "space_group": "R-3", "property": "Mössbauer parameters", "of": {"nucleus": "119Sn"}, "method": {"name": "r²SCAN", "program": "dft", "known_error": "In our tests its isomer shifts missed 27 measured ones by 0.12 mm/s on average, and its splittings were typically a quarter off, and too large for tin(II)."}, "notes": ["The parameters are for atoms at rest. The splitting has the sign of eQVzz, for the excited nucleus's tabulated quadrupole moment Q of −132 mb (Stone, IAEA, INDC(NDS)-0833, 2021).", "The isomer shift is against CaSnO₃ or SnO₂, from the density at the nucleus by a straight line that is fitted to measured shifts. How well it ranks similar crystals hasn't been tested.", "Spin–orbit coupling is left out, which can move the gradients at and beside Sn. In our tests it moved some heavy elements' by next to nothing, and Bi's in Bi₂Se₃ by over half.", "The remaining notes are on the crystal's structure and ground state.", "The gap in r²SCAN is typically 20 to 30% too narrow, by our tests."], "values": {"sites": {"Sn": {"isomer_shift_mm_per_s": 0.05, "quadrupole_splitting_mm_per_s": -0.3, "Vzz_1e21_V_per_m2": 3.62, "asymmetry": 0, "Vzz_axis": "along c"}}}, "structure": {"cell": {"a": 12.475, "c": 9.244}, "sites": [["Sr", "3a", 0, 0, 0], ["Sr", "18f", 0.0348, 0.4642, 0.3067], ["Sn", "3b", 0, 0, 0.5], ["B", "18f", 0.0561, 0.1953, 0.2453], ["O", "18f", 0.0048, 0.261, 0.1909], ["O", "18f", 0.0294, 0.1559, 0.3903], ["O", "18f", 0.0362, 0.8644, 0.1685]], "relaxed_in": "r²SCAN", "starting_structure": "a calculated one from the Materials Cloud three-dimensional crystals database, as copied in the data set Massive Atomic Diversity"}, "ground_state": {"method": "r²SCAN", "program": "dft", "energy_above_hull_meV_per_atom": 0, "magnetic_order": "none"}, "notes_on_the_results": {"notes": ["By Löwdin's projections, Sn's valence shell holds 0.76 s and 1.43 p electrons, of which the p orbital along the axis of Vzz holds 0.45 electrons, and the two across it 0.49 each on average. These counts move charge from anions to cations, so they compare only between sites with like neighbours, and to about 0.03 electron. So small an imbalance says little about the gradient. In a few test crystals an s electron was worth about +3.6 mm/s of shift, and a p electron −0.4."]}, "run_times": {"this_property": ["r²SCAN single point with electric field gradients (32 atoms, 100 k-points): 6 s on 16 vCPUs (AMD EPYC).", "r²SCAN single point (32 atoms, 100 k-points): 16 s on 16 vCPUs (AMD EPYC).", "Together these used 5.9 vCPU-minutes."]}}